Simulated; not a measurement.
{"formula": "WSe2", "space_group": "P6_3/mmc", "property": "relaxed structure and ground state", "method": {"name": "r²SCAN0", "program": "dft", "in_general": "The crystal is relaxed with density functional theory in a plane-wave PAW code, using r²SCAN0, a hybrid of r²SCAN with a quarter of exact exchange, with spin. DFT starts from a learned potential's guess (PET-MAD or PET-OMat) where that lies near the starting structure, and from the starting structure too where the guess goes far. A few collinear magnetic orders are tried wherever a moment survives, and the relaxation keeps the starting symmetry unless such an order lowers it. All this is at 0 K, for perfectly ordered crystals, without zero-point energy, spin–orbit coupling, a Hubbard U or long-range dispersion forces. Here r²SCAN relaxes each crystal first and searches its magnetic orders. r²SCAN0 then relaxes it again on a coarser k-mesh, and its energy is corrected to the usual mesh by the change that r²SCAN shows between the two. In HSE06, where we tested it, that leaves an error of about 2 meV per atom in an insulator, and up to 20 in a metal. Where both functionals give a crystal no moments and a gap of over 0.15 eV, and r²SCAN shows that the coarser mesh displaces its structure, that is corrected in the same way."}, "structure": {"cell": {"a": 3.285, "c": 13.756}, "sites": [["W", "2c", "1/3", "2/3", 0.25], ["Se", "4f", "1/3", "2/3", 0.6299]], "relaxed_in": "r²SCAN0", "starting_structure": "a measured one from the Crystallography Open Database", "before_relaxation": {"space_group": "P6_3/mmc", "cell": {"a": 3.282, "c": 12.96}, "sites": [["W", "2c", "1/3", "2/3", 0.25], ["Se", "4f", "1/3", "2/3", 0.6211]]}}, "values": {"volume_Å3_per_atom": 21.43, "density_g_per_cm3": 8.83, "formation_energy_eV_per_atom": -0.649, "band_gap_eV": 2.52, "least_direct_gap_eV": 2.67, "magnetic_order": "none"}, "measured": ["Measured at an unlisted temperature: a = 3.282 Å and c = 12.960 Å (Schutte et al., Journal of Solid State Chemistry, 1987; COD 9012193). The relaxed volume is 6.3% larger. In the measured cell, the relaxed fractional coordinates put every atom within 0.12 Å of its measured place."], "notes_on_the_results": {"notes": ["Relaxed WSe₂: space group P6_3/mmc, 6 atoms in the primitive cell, 21.43 Å³ per atom, 8.83 g/cm³", "Neighbours: W has 6 Se at 2.52 Å and 6 W at 3.28 Å [WSe₆ trigonal prism]. Se has 3 W at 2.52 Å.", "The strongest bonds, judged by their lengths, form layers, and the shortest contact between those is Se–Se at 4.05 Å.", "Formation energy: −0.649 eV per atom, from bcc W (space group Im-3m) and trigonal Se (space group P3_121).", "Magnetism: no moments.", "r²SCAN had relaxed the crystal to 21.76 Å³ per atom.", "Band gap (r²SCAN0): 2.52 eV, indirect, from Γ to a point near k = (0.18, 0.18, 0). The least direct gap is 2.67 eV, at K. On this structure r²SCAN's gap is 1.38 eV, and its least direct gap is 1.67 eV. Here k is in the reciprocal axes of the conventional cell."]}, "run_times": {"this_calculation": ["r²SCAN single point, 3 runs (6 atoms): from 6 s (72 k-points) to 11 s (98 k-points, spin-polarised) on 4 vCPUs (Intel Xeon), summing to 26 s.", "r²SCAN relaxation, 2 runs (6 atoms): 10 s (363 k-points, 4 steps) and 13 s (98 k-points, 7 steps) on 4 vCPUs (Intel Xeon).", "r²SCAN0 relaxation (6 atoms, 72 k-points, 5 steps): 29 s on 16 vCPUs (AMD EPYC).", "r²SCAN single point with band energies, 3 runs (6 atoms, 98 k-points): from 6 s (bands at 14 k-points) to 9 s (bands at 67 k-points) on 4 vCPUs (Intel Xeon), summing to 23 s.", "r²SCAN0 single point with band energies (6 atoms, 128 k-points, bands at 3 k-points): 20 s on 16 vCPUs (Intel Xeon).", "Together these used 18 vCPU-minutes."]}}